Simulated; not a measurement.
{"formula": "TiP2S8Cl2", "space_group": "P2_1/c", "property": "orbital make-up of the electronic states", "method": {"name": "r²SCAN+rVV10, with Löwdin's projections of the states", "program": "our DFT code", "known_error": "In our tests on 61 crystals, our DFT code and VASP agreed within 0.05 eV on a centre and 1 point on a share nine times in ten, but another choice of orbitals often changes a share by 10 to 60% of itself, and typically moves a centre by 0.1 eV, or by 0.3 for an early metal's d and 0.7 for a metal's p."}, "notes": ["Our DFT code projects the states on free atoms' orbitals, made orthogonal by Löwdin's method, and our own script averages over energy, so counts and shares are approximate.", "A shell's centre is the mean energy of the middle 80% of its filled states, over all its element's atoms, and its marks are the means around their 10% and 90% points. Its count includes its share of the bonds, so a formally empty shell has one too.", "Energies are from the valence-band top, and states are counted down to −17 eV. A shell may have gaps between its marks, so its centre is a mean and needn't be a level. Weight in a distant band can pull a mark far out, and the centre too.", "The shares of the highest filled and the lowest empty state are means over any states that are degenerate with them. Those within 0.3 eV can differ, since a flatter band nearby can outweigh that state.", "The rest of the states lies in shells that aren't named, such as most elements' outer s, or in no orbital, as between the atoms. Most metals' empty p shells aren't projected on, so their neighbours' counts and shares take in part of that weight."], "caution": "The crystal's structure or ground state is in some doubt; see the notes after the results.", "structure": {"cell": {"a": 6.579, "b": 12.575, "c": 16.564, "beta": 110.95}, "sites": [["Ti", "4e", 0.185, 0.2356, 0.4655], ["P", "4e", 0.0595, 0.5934, 0.667], ["P", "4e", 0.2392, 0.1501, 0.1362], ["S", "4e", 0.0405, 0.5673, 0.362], ["S", "4e", 0.1223, 0.2025, 0.6022], ["S", "4e", 0.179, 0.6615, 0.5857], ["S", "4e", 0.2148, 0.169, 0.84], ["S", "4e", 0.2759, 0.5904, 0.7967], ["S", "4e", 0.3644, 0.0975, 0.0511], ["S", "4e", 0.4622, 0.1476, 0.2649], ["S", "4e", 0.5234, 0.5131, 0.7718], ["Cl", "4e", 0.0016, 0.0859, 0.4154], ["Cl", "4e", 0.5121, 0.1646, 0.4854]], "relaxed_in": "r²SCAN+rVV10", "starting_structure": "a calculated one from the Materials Project"}, "values": {"filled_shells": {"Ti 3d": {"electrons_per_atom": 2.5, "centre_eV": null, "lower_mark_eV": null, "upper_mark_eV": -1.2}, "P 3p": {"electrons_per_atom": 2.8, "centre_eV": null, "lower_mark_eV": null, "upper_mark_eV": -3.3}, "S 3p": {"electrons_per_atom": 4.3, "centre_eV": null, "lower_mark_eV": null, "upper_mark_eV": -0.4}, "Cl 3p": {"electrons_per_atom": 5.4, "centre_eV": -2.35, "lower_mark_eV": -3.5, "upper_mark_eV": -1.0}}, "shares_within_0.3_eV_of_the_valence_band_top_percent": {"S 3p": 89, "Cl 3p": 6, "P 3p": 1, "Ti 3d": 1, "the rest": 3}, "shares_within_0.3_eV_of_the_conduction_band_bottom_percent": {"Ti 3d": 75, "S 3p": 11, "Cl 3p": 9, "P 3p": 1, "the rest": 4}, "shares_of_the_highest_filled_state_percent": {"S 3p": 90, "Cl 3p": 5, "Ti 3d": 1, "the rest": 4}, "shares_of_the_lowest_empty_state_percent": {"Ti 3d": 73, "S 3p": 12, "Cl 3p": 8, "the rest": 6}}, "ground_state": {"method": "r²SCAN+rVV10", "program": "our DFT code", "energy_above_hull_meV_per_atom": 0, "magnetic_order": "none"}, "notes_on_the_results": {"notes": ["Part of Ti 3d lies far down, among the s bands, which pull its lower mark down to −7.8 eV, and can pull its centre too, which comes out at −2.69 eV, so neither is given as a value.", "Part of P 3p lies far down, among the s bands, which pull its lower mark down to −13.4 eV, and can pull its centre too, which comes out at −7.50 eV, so neither is given as a value.", "Part of S 3p lies far down, among the s bands, which pull its lower mark down to −7.0 eV, and can pull its centre too, which comes out at −2.63 eV, so neither is given as a value.", "The remaining notes are on the crystal's structure and ground state.", "In our tests on crystals of molecules, so narrow a gap in r²SCAN+rVV10 was typically 25 to 40% narrower than HSE06's."]}, "run_times": {"this_property": ["Our DFT code, r²SCAN+rVV10 single point with density of states (52 atoms, 36 k-points, 180-point k-mesh for the density of states): 3.8 min on 16 vCPUs (Intel Xeon)."]}}